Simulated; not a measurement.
{"formula": "La2IrIn", "space_group": "Cmcm", "property": "electric field gradients and quadrupole couplings", "method": {"name": "r²SCAN", "program": "dft", "known_error": "These runs use's own PAW data, which differ from the ground state's."}, "notes": ["The gradients are for atoms at rest. Vzz is the tensor's principal value of largest size. A coupling is the size of eQVzz/h, for the isotope's tabulated quadrupole moment Q (Stone, IAEA, INDC(NDS)-0833, 2021).", "Spin–orbit coupling is left out, which can move the gradients at and beside Ir and In. In our tests it moved some heavy elements' by next to nothing, and Bi's in Bi₂Se₃ by over half."], "caution": "Some of these results are doubtful; see the notes after them.", "structure": {"cell": {"a": 4.112, "b": 15.382, "c": 7.357}, "sites": [["La", "8f", 0, 0.1443, -0.0015], ["Ir", "4c", 0, 0.6867, 0.25], ["In", "4c", 0, 0.5021, 0.25]], "relaxed_in": "r²SCAN", "starting_structure": "a calculated one from the Alexandria database"}, "values": {"sites": {"La": {"Vzz_1e21_V_per_m2": -6.51, "asymmetry": 0.89, "isotope": "139La", "quadrupole_coupling_size_MHz": 32.4, "highest_NQR_line_MHz": 6.35}, "Ir": {"Vzz_1e21_V_per_m2": -49.6, "asymmetry": 0.13, "Vzz_axis": "along b (towards a neighbouring In)", "isotope": "191Ir", "quadrupole_coupling_size_MHz": 979, "highest_NQR_line_MHz": 491}, "In": {"Vzz_1e21_V_per_m2": -15.6, "asymmetry": 0.25, "isotope": "115In", "quadrupole_coupling_size_MHz": 290, "highest_NQR_line_MHz": 48.1}}}, "ground_state": {"method": "r²SCAN", "program": "dft", "energy_above_hull_meV_per_atom": 3, "magnetic_order": "none"}, "notes_on_the_results": {"notes": ["By Löwdin's projections in the DFT code, Ir's d orbitals hold 8.11 electrons, and dxy + dx²−y² − (dxz + dyz)/2 − dz² is 0.00, with z along the axis of Vzz. These counts move charge from anions to cations, so they compare only between sites with like neighbours, and to about 0.03 electron. A positive imbalance makes Vzz more positive, but uneven p orbitals, which aren't counted, often outweigh it.", "The gradient at Ir is less sure than the known error says.", "At La and In, a coarser mesh of k-points may change the gradient by up to a quarter, or by 0.04 × 10²¹ V/m² where it is small.", "Where the asymmetry is near 1, Vzz's sign and axis say little."]}, "run_times": {"this_property": ["r²SCAN single point with electric field gradients (8 atoms, 1,764 k-points): 3.3 min on 4 vCPUs (Intel Xeon).", "r²SCAN single point with electric field gradients on a coarser k-mesh as a check (8 atoms, 1,125 k-points): 90 s on 4 vCPUs (Intel Xeon).", "r²SCAN single point (8 atoms, 384 k-points): 35 s on 4 vCPUs (AMD EPYC).", "Together these used 22 vCPU-minutes."]}}